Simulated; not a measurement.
{"formula": "V2Os2Al", "space_group": "I4/mmm", "property": "optical response and colour of a metal", "method": {"name": "r²SCAN", "program": "dft", "known_error": "In our tests on 21 metals, its reflectance near 633 nm missed the measured one by 4 percentage points in the median, but by 19 to 28 in copper, TiN and AuAl₂, and in an earlier test by 38 in VN."}, "notes": ["The spectrum is that of independent particles, without local fields or spin–orbit coupling. The free electrons' damping isn't calculated, but taken as 0.1 eV. The transitions between bands are smeared by 0.1 eV, and their lifetimes, which would smooth peaks and dips, are left out.", "A reflectance is a flat surface's at normal incidence, and the colour is that of its mirror reflection in daylight. They and ε are means over polarisations. The film is free-standing and has that mean ε, and the sunlight is AM1.5G. The sphere is far smaller than the wavelength, and a value for a range is a mean over photon energy.", "The lowest plasmon is taken as the first energy at which ε₁ rises through zero with an ε₂ under 2, or under 5 if that zero is sharp."], "structure": {"cell": {"a": 2.977, "c": 15.144}, "sites": [["V", "4e", 0, 0, 0.1984], ["Os", "4e", 0, 0, 0.396], ["Al", "2a", 0, 0, 0]], "relaxed_in": "r²SCAN", "starting_structure": "a guess, made by putting other elements into another crystal's structure, and relaxing or resizing it with learned potentials"}, "values": {"unscreened_plasma_energy_of_free_electrons_eV": 4.0, "least_unscreened_plasma_energy_over_polarisations_eV": 2.15, "polarisation_of_plasmon_and_onset": "across c", "lowest_plasmon_eV": null, "interband_onset_eV": null, "reflectance_percent": {"450 nm": 60, "550 nm": 58, "633 nm": 55, "650 nm": 54}, "permittivity_at_633_nm": {"ε1": 27, "ε2": 27}, "interband_ε2": {"0.5 eV": 5.9, "0.75 eV": 12, "1 eV": 14, "1.25 eV": 13, "1.5 eV": 16, "2 eV": 27, "3 eV": 38, "5 eV": 13}, "colour_CIELAB": {"L*": 81, "a*": -2, "b*": -2, "C*": 3}, "sunlight_absorbed_by_an_opaque_piece_percent": 46, "daylight_through_a_10_nm_film_percent": 11, "width_of_hyperbolic_range_eV": 0.23, "absorption_of_a_small_sphere_in_water_um2_per_um3": {"400 to 700 nm": 5.4, "700 to 1350 nm": 2.3}, "mean_interband_ε2_from_800_to_2500_nm": 13}, "ground_state": {"method": "r²SCAN", "program": "dft", "energy_above_hull_meV_per_atom": 0, "magnetic_order": "none"}, "notes_on_the_results": {"notes": ["The free electrons' plasma energy is 4.00 eV (4.7 across c and 2.2 along c). The plasmon is given for light polarised across c, where the crystal conducts best. That polarisation's ε₁ first rises through zero at 0.73 eV, but with an ε₂ of 14 that is too damped to count as a plasmon. That polarisation has no plasmon up to 24 eV.", "Up to 8 eV, the mean ε₂ of the transitions between bands has a local peak of 38 at 2.9 eV. For light polarised across c, the ε₂ of the transitions between bands is already over 1 at 0.3 eV, the lowest energy that is looked at, so no onset is given.", "At 633 nm, depending on the polarisation, it reflects 56% across c and 51% along c, a contrast of 5 points.", "Between 0.5 and 5 eV, a small sphere of it in water absorbs with its most prominent peak at 0.71 eV, where its cross-section for each volume is 4.0 μm² per μm³ and ε is −2.2 + 14i for the polarisation that absorbs most. By 5 eV that cross-section has risen further, to 39. The sphere's plasmon needs ε₁ near −3.5 and a small ε₂.", "From 0.40 eV to 0.63 eV the crystal is hyperbolic: ε₁ is negative for one polarisation and positive for another, and in both larger in size than ε₂. The loss matters least at 0.52 eV, where ε is −40 + 19i across c and 25 + 13i along c. Its lower end is set by the positive ε₁, and just beyond it ε is 12 + 12i along c. Its upper end is set by the negative ε₁, and just beyond it ε is −13 + 14i across c."]}, "run_times": {"this_property": ["r²SCAN single point with independent-particle optics (5 atoms, 800 k-points, 400-point k-mesh for the optics, 73 bands, k·p interpolation between the k-points): 24 s on 4 vCPUs (AMD EPYC)."]}}